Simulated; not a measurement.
{"material": "amorphous Ga₅₀Sn₂₃Zn₁₈Zr₉ oxide", "nominal_atomic_percent": {"Ga": 19.46, "O": 61.09, "Sn": 8.95, "Zn": 7.0, "Zr": 3.5}, "how_its_cells_were_made": "The learned potential PET-MAD-S 1.6 cooled 6 melts of about 101 atoms (starting temperature 3500 to 4000 K) at 77 to 89 K/ps, with its pressure corrected to DFT's, to 45% of their starting temperature, and then to 300 K in a few ps. VASP, in r²SCAN+rVV10 without spin, then relaxed each glass's atoms and volume at 0 K. Springs kept the hot anions from pairing. So fast a quench leaves more disorder than a real glass has, and the composition may really crystallise or unmix.", "cell": "Number 5 of 6. One cell's values scatter about the glass's.", "atoms_in_the_cell": {"Ga": 18, "O": 60, "Sn": 9, "Zn": 7, "Zr": 4}, "structure": {"method": "A learned potential's quench, last relaxed in r²SCAN+rVV10 by our DFT code.", "cubic_cell_side_angstrom": 10.628, "positions_angstrom": {"Ga": [[10.29, 7.88, 2.53], [10.1, 3.12, 8.79], [0.73, 8.35, 10.29], [3.45, 9.49, 1.26], [10.39, 5.28, 4.35], [7.22, 10.42, 0.14], [5.08, 4.66, 9.46], [7.21, 3.05, 0.97], [3.64, 7.65, 9.15], [2.67, 3.81, 4.58], [2.96, 0.89, 5.47], [4.41, 1.49, 2.85], [7.7, 5.45, 2.7], [7.56, 8.44, 2.76], [7.13, 2.75, 8.24], [8.59, 0.29, 7.91], [5.98, 7.23, 0.64], [1.76, 4.21, 9.94]], "O": [[5.37, 5.43, 0.45], [5.76, 4.06, 7.88], [7.77, 1.25, 1.25], [3.37, 4.96, 3.25], [0.79, 3.75, 4.43], [4.31, 10.28, 2.71], [4.67, 7.17, 5.61], [0.2, 1.44, 1.41], [8.78, 9.12, 6.82], [10.02, 0.65, 6.76], [3.57, 9.13, 8.09], [2.98, 0.36, 0.28], [6.63, 3.8, 2.58], [0.65, 8.34, 4.11], [6.18, 8.71, 7.68], [4.5, 10.52, 5.82], [5.6, 0.1, 9.91], [0.91, 8.33, 6.86], [6.83, 0.94, 7.51], [8.29, 4.68, 1.06], [2.5, 5.16, 0.71], [1.19, 2.43, 9.25], [8.56, 4.79, 4.32], [6.75, 8.96, 1.19], [3.59, 4.0, 6.15], [0.53, 6.05, 2.88], [1.95, 10.02, 5.75], [3.38, 7.64, 3.33], [10.54, 4.41, 10.17], [7.02, 9.04, 4.39], [8.3, 9.75, 9.4], [5.92, 4.85, 4.87], [7.4, 6.96, 9.99], [4.27, 8.03, 0.27], [4.53, 2.47, 1.37], [1.78, 2.01, 6.28], [6.28, 6.76, 2.5], [10.13, 3.57, 6.93], [7.26, 6.49, 6.9], [5.92, 1.56, 3.95], [9.23, 9.48, 2.48], [8.39, 4.49, 8.68], [1.8, 8.48, 1.28], [10.08, 6.1, 6.0], [9.74, 6.91, 8.61], [4.46, 6.18, 8.44], [0.08, 0.52, 4.28], [1.71, 4.79, 8.17], [3.1, 2.04, 4.0], [1.82, 7.27, 9.23], [8.73, 1.9, 8.95], [2.12, 6.33, 5.81], [6.23, 2.88, 10.02], [7.6, 3.21, 6.38], [3.58, 3.51, 9.64], [8.83, 2.16, 4.13], [3.9, 1.33, 8.18], [0.64, 9.94, 9.43], [10.17, 7.33, 0.65], [8.72, 7.01, 3.0]], "Sn": [[5.17, 10.43, 7.79], [7.97, 8.0, 8.31], [4.33, 1.67, 10.14], [0.89, 6.42, 7.48], [10.52, 2.18, 5.51], [8.55, 4.96, 6.68], [7.05, 3.13, 4.46], [9.11, 5.78, 10.22], [4.97, 5.37, 6.58]], "Zn": [[4.21, 4.35, 1.57], [1.09, 0.9, 10.47], [6.46, 7.99, 5.85], [1.78, 9.85, 7.9], [5.68, 10.31, 4.32], [2.68, 3.02, 7.68], [4.89, 6.25, 3.78]], "Zr": [[2.24, 6.52, 2.08], [10.43, 9.52, 5.59], [9.51, 0.87, 2.58], [2.63, 8.07, 5.2]]}}, "density": {"method": "The volume that VASP's r²SCAN+rVV10 gave after the learned potential's quench.", "known_error": "It was 4% from the measured density (root mean square) in 45 oxide glasses and dense films.", "g_per_cm3": 5.68}, "thermal_conductivity": {"method": "Calculated by the harmonic theory of Allen and Feldman, in r²SCAN+rVV10 without spin, by our plane-wave PAW DFT code. That relaxed the cell's atoms again at its volume, to 0.003 eV/Å, and found its force constants by perturbation theory, at 500 eV and Γ. They were interpolated to 4×4×4 wavevectors, with the long-ranged forces of the Born charges. A mode's diffusivity sums its couplings to the others by the heat flux, and we gave that sum's delta function a Gaussian's standard deviation of 1.1 meV, which is four spacings of the lower half of the modes. The modes have Bose–Einstein statistics, and the structure is frozen at every temperature. Anharmonicity, the long free paths of sound waves, any electrons' heat and a film's interfaces are left out.", "known_error": "It usually reads low, and it failed its check on films. For about 55 bulk oxide glasses at room temperature, it gave a median 0.8 of the measured value, and 0.65 to 1.1 for eight in ten. About a quarter of those were measured as diffusivities, which we multiplied by our own heat capacities. For 19 oxide and nitride films the median was 0.8 too, but that range was 0.5 to 1.6, and it predicted the changes between one laboratory's films no better than assuming none. In–Zn and In–Ga–Zn oxides read 0.45 to 0.75, and no oxide of Hf or Zr could be checked. Other temperatures are nearly unchecked, and the cold values can be much lower still, as Si₃N₄'s was at 100 K.", "at_300_k_w_per_m_k": 0.896, "along_x_y_and_z_at_300_k_w_per_m_k": [0.857, 0.957, 0.873], "by_temperature_w_per_m_k": {"100 K": 0.479, "150 K": 0.644, "200 K": 0.758, "250 K": 0.838, "300 K": 0.896, "400 K": 0.967, "500 K": 1.01, "600 K": 1.03}}, "dielectric_response": {"method": "Perturbation theory in r²SCAN+rVV10 by our DFT code, on a shifted 2×2×2 mesh, with the ions' part from the harmonic modes at Γ. One soft mode can dominate that part in a cell.", "known_error": "These weren't themselves checked against measurements. In 356 oxide cells both constants were a median 2% above those of a method in VASP, whose static constant erred by about 25% against measured oxides. That one was 1.6 to 1.8 times too high for five of nine films with much La or Zr, and only 0.4 to 0.6 of the four highest measured constants, those of Nb₂O₅, SrTa₂O₆, LaLuO₃ and a bismuth borate.", "electronic_dielectric_constant": 3.9, "static_dielectric_constant": 14.5, "mean_born_charges_e": {"Ga": 3.04, "O": -2.09, "Sn": 4.1, "Zn": 2.18, "Zr": 4.63}}, "run_times": ["r²SCAN+rVV10 relaxation, perturbation theory with a field and Allen–Feldman sums in our DFT code (98 atoms): 502 s on 16 vCPUs (AMD EPYC)."]}